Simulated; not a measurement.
{"formula": "Rb3NaMnCl6", "space_group": "R-3m", "property": "relaxed structure and formation energy", "method": {"name": "r²SCAN+U+rVV10 (U = 1.7 eV on Mn)", "program": "dft", "known_error": "On oxides and halides with a U in our tests, it missed measured formation enthalpies by 0.03 eV per atom and volumes by 2% on average. Its competing phases and elements may have used any of our builds. Put on one zero, their energies agreed within 0.13 meV per atom in nine of ten, but about one magnetic run in fifty ended in another state."}, "notes": ["A learned potential took the relaxation's first steps, and DFT finished it. No distortion of lower symmetry was looked for, except any that an order of spins or orbitals brings, so the crystal may be unstable against one.", "The hull is built from a list of measured and predicted phases of these elements, in the same method. Most of those were relaxed by a learned potential and then loosely by DFT, which in a few left the potential's cell as it was.", "The energies of the metals with a U, and of O₂, F₂ and Cl₂, each have a shift that is fitted to measured formation enthalpies.", "The formation energy is relative to bcc Rb, bcc Na, Mn's fitted energy and Cl₂'s fitted energy.", "Our list of phases has no other structure of this formula, so none was compared.", "Its gap is called direct or indirect in the zone of the magnetic cell, which is twice as large as the crystal's primitive cell and folds its bands.", "In our tests on five chlorides and bromides, the gap in r²SCAN with a U was up to 1.5 eV too narrow.", "r²SCAN+U+rVV10 can choose the wrong magnetic order, or give one to a crystal that really has none."], "caution": "Some of these results are doubtful; see the notes after them.", "values": {"formation_energy_eV_per_atom": -2.014, "energy_above_hull_meV_per_atom": 61, "band_gap_eV": 4.11, "gap_is_direct": false, "least_direct_gap_eV": 4.25, "density_g_per_cm3": 2.67, "volume_Å3_per_atom": 30.92, "magnetic_order": "antiferromagnetic", "kind_of_order_is_decided_in_this_method": false, "net_moment_μB_per_formula_unit": 0.0, "dimensions_of_bonding": 3, "is_polar": false, "nearest_neighbours_Å": {"Mn–Cl": 2.57, "Na–Cl": 2.76, "Rb–Cl": 3.19}, "neighbours": {"Rb": "6 Cl (2 at 3.19 and 4 at 3.33 Å)", "Na": "6 Cl at 2.76 Å [NaCl₆ octahedron, angles 80 to 100°]", "Mn": "6 Cl at 2.57 Å [MnCl₆ octahedron]", "Cl": "1 Mn at 2.57 Å, 1 Na at 2.76 Å and 3 Rb (1 at 3.19 and 2 at 3.33 Å)"}, "shortest_distances_of_other_pairs_Å": {"Na–Mn": 3.37, "Rb–Mn": 3.98}, "lowest_mixture_of_other_formulas": [{"formula": "Rb2MnCl4", "space_group": "I4/mmm", "share_of_atoms": 0.636, "formation_energy_eV_per_atom": -2.027, "structure_is_from": "the Materials Project"}, {"formula": "NaCl", "space_group": "Fm-3m", "share_of_atoms": 0.182, "formation_energy_eV_per_atom": -2.091, "structure_is_from": "the Materials Project"}, {"formula": "RbCl", "space_group": "Pm-3m", "share_of_atoms": 0.182, "formation_energy_eV_per_atom": -2.226, "structure_is_from": "the Materials Project"}], "energy_above_that_mixture_meV_per_atom": 61}, "structure": {"cell": {"a": 13.213, "c": 6.75}, "sites": [["Rb", "9d", 0.5, 0, 0.5], ["Na", "3b", 0, 0, 0.5], ["Mn", "3a", 0, 0, 0], ["Cl", "18h", 0.0899, 0.9101, 0.2277]], "relaxed_in": "r²SCAN+U+rVV10 (U = 1.7 eV on Mn)", "before_relaxation": {"source": "a calculated one, made by putting other elements into a structure from the Materials Project or the Crystallography Open Database and relaxing it with the learned potential PET-OMat", "space_group": "R-3m", "cell": {"a": 13.451, "c": 7.045}, "sites": [["Rb", "9d", 0.5, 0, 0.5], ["Na", "3b", 0, 0, 0.5], ["Mn", "3a", 0, 0, 0], ["Cl", "18h", 0.0884, 0.9116, 0.2184]]}}, "notes_on_the_results": {"notes": ["The lowest orders that were compared lie within 1 meV per magnetic atom of each other, so in this method the crystal would order only below about 10 K, if at all, unless other pairs of spins couple more strongly.", "Through its 6 Cl, Na shares faces with 2 Mn. Through its 6 Cl, Mn shares faces with 2 Na. That count leaves out Rb.", "The RbCl in the mixture lies 5 meV per atom below its usual form, which is in space group Fm-3m (COD 9009736).", "The magnetic order is undecided, since the lowest states are too close to rank with confidence.", "The gap depends on the order: in r²SCAN+U+rVV10 and on the same k-points, another state, with a net moment of 5.0 μB per formula unit, has a gap that is 0.17 eV narrower.", "Occupations of the d shells' natural orbitals, out of 1 for each spin, with U = 1.7 eV on Mn: Mn, majority 1.00 × 5 and minority 0.10 × 2, 0.02 × 3."]}, "run_times": {"relaxation_and_ground_state": ["r²SCAN+U+rVV10 single point, 5 runs (spin-polarised): from 12 s (11 atoms, 3×3×3 k-mesh, light settings) to 21 s (22 atoms, 16 k-points, light settings) on 4 vCPUs (Intel Xeon), summing to 76 s.", "r²SCAN+U+rVV10 single point, 5 runs (spin-polarised): from 9 s (22 atoms, 14 k-points, light settings) to 25 s (22 atoms, 80 k-points) on 16 vCPUs (Intel Xeon), summing to 67 s.", "r²SCAN+U+rVV10 relaxation (11 atoms, 28 k-points, spin-polarised, 5 steps): 14 s on 16 vCPUs (Intel Xeon).", "r²SCAN+U+rVV10 single point with band energies, 2 runs (22 atoms, 80 k-points, spin-polarised): 37 s (bands at 23 k-points) and 48 s (bands at 52 k-points) on 16 vCPUs (Intel Xeon).", "Together these used 49 vCPU-minutes."]}}